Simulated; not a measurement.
{"formula": "KLi4Ag3F12", "space_group": "Im-3", "property": "magnetic ground state among collinear orders", "method": {"name": "r²SCAN", "program": "dft", "known_error": "On oxides and halides that come out as metals without a U in our tests, it told rightly whether a magnet has a net moment or is an antiferromagnet in 25 of 44, and gave moments to 32 of 38 that have no magnetic order. Its competing phases and elements may have used any of our builds. Put on one zero, their energies agreed within 0.13 meV per atom in nine of ten, but about one magnetic run in fifty ended in another state."}, "notes": ["The moments are spins alone, and a site's is that within a sphere whose radius is about 0.4 of its atom's shortest bond.", "The polarisation is averaged over about 0.1 eV.", "Without a U, r²SCAN can turn an insulating oxide or halide with moments into a metal.", "r²SCAN can give a metal moments that are too large, or that the real one lacks, and can choose the wrong order."], "caution": "Some of these results are doubtful; see the notes after them.", "values": {"magnetic_order": "ferromagnetic", "kind_of_order_is_decided_in_this_method": false, "net_moment_μB_per_formula_unit": 2.0, "magnetisation_T": 0.1, "site_moments_μB": {"Ag": 0.37, "F": 0.07}, "spin_polarisation_at_fermi_level_percent": 100, "whole_band_gap_of_the_insulating_spin_eV": 1.92, "list_of_orders": [{"order": "parallel spins", "energy_meV_per_magnetic_atom": 0}, {"order": "spins opposed in all of the Ag–Ag pairs at 3.83 Å", "energy_meV_per_magnetic_atom": 0.2}, {"order": "spins opposed in 1/3 of the Ag–Ag pairs at 3.83 Å", "energy_meV_per_magnetic_atom": 0.5}, {"order": "spins opposed in 2/3 of the Ag–Ag pairs at 3.83 Å", "energy_meV_per_magnetic_atom": 0.6}]}, "structure": {"cell": {"a": 7.651}, "sites": [["K", "2a", 0, 0, 0], ["Li", "8c", 0.25, 0.25, 0.25], ["Ag", "6b", 0, 0.5, 0.5], ["F", "24g", 0, 0.186, 0.3081]], "relaxed_in": "r²SCAN", "starting_structure": "a calculated one from the Alexandria database"}, "ground_state": {"method": "r²SCAN", "program": "dft", "energy_above_hull_meV_per_atom": 0}, "notes_on_the_results": {"notes": ["By their coarse meshes of k-points, the list's energies can be several meV off.", "The magnetic order is undecided, since the lowest states are too close to rank with confidence. One of them has opposed spins and no net moment, and the values are for another.", "This is the lowest state found from five collinear starts. The list's distances and energies, per Ag, are from rougher runs with fewer k-points, on the structure relaxed from parallel spins. With the full k-points, and relaxed only where that promised a gain, the best other state lies 0.2 meV per Ag higher. The list leaves out the state without moments, which lies at +154.", "The ground state's Fermi level lies less than 0.1 eV above a gap of about 1.0 eV, with 2 electrons between them for every 20 atoms, and less than 0.1 eV below a gap of about 0.9 eV, with 1 hole between them for every 20 atoms. It is a half-metal, with its gap in the minority spin."]}}